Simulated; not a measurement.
{"formula": "KAg2YCl6", "space_group": "R3", "property": "Bader charges", "method": {"name": "r²SCAN+rVV10, with Bader's analysis of the density", "program": "our DFT code", "known_error": "In our tests on over 100 crystals, our DFT code's and VASP's mean charges of an element differed by 0.01 e in the median, and by about 0.3 e at most, in perchlorates, where our DFT code's match a calculation with all the electrons."}, "notes": ["A Bader charge is not an oxidation state: in a salt it's usually smaller, and in an alloy it also counts how the atoms share the space.", "Our own script averages the atoms' charges, and gives any maximum of the density on a bond between two like atoms of a non-metal or metalloid to those atoms.", "The remaining notes are on the crystal's structure and ground state.", "r²SCAN+rVV10 puts Cu's and Ag's filled d levels too high, so such a compound's gap is typically 1 to 2 eV too narrow, and can close."], "structure": {"cell": {"a": 6.957, "c": 19.044}, "sites": [["K", "3a", 0, 0, 0], ["Ag", "3a", 0, 0, 0.1921], ["Ag", "3a", 0, 0, 0.7091], ["Y", "3a", 0, 0, 0.5165], ["Cl", "9b", 0.0086, 0.3402, 0.1108], ["Cl", "9b", 0.0713, 0.7214, 0.2717]], "relaxed_in": "r²SCAN+rVV10", "starting_structure": "a calculated one from the Alexandria database"}, "values": {"mean_charges_e": {"K": 0.86, "Ag": 0.62, "Y": 2.19, "Cl": -0.72}, "mean_basin_volumes_Å3": {"K": 20.6, "Ag": 19.9, "Y": 14.1, "Cl": 31.4}}, "ground_state": {"method": "r²SCAN+rVV10", "program": "our DFT code", "energy_above_hull_meV_per_atom": 45, "magnetic_order": "none"}, "run_times": {"this_property": ["Our DFT code, r²SCAN+rVV10 single point with Bader charges (10 atoms, 162 k-points): 58 s on 4 vCPUs (Intel Xeon)."]}}